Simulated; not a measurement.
{"formula": "KTlSn2Cl6", "space_group": "C2/c", "property": "relaxed structure and formation energy", "method": {"name": "r²SCAN+rVV10", "program": "our DFT code"}, "notes": ["DFT took every step of the relaxation. No distortion of lower symmetry was looked for, except any that an order of spins or orbitals brings, so the crystal may be unstable against one.", "The values with spin–orbit coupling rest on a further run, with no atom moved. All the others leave it out. In our tests on six compounds, our DFT code and VASP differed by 0.01 eV per atom on average in the coupling's effect on the formation energy.", "The hull is built from a list of measured and predicted phases of these elements, in the same method. Most of those were relaxed by a learned potential and then loosely by DFT, which in a few left the potential's cell as it was.", "Without spin–orbit coupling, which lowers free atoms of Tl, Pb, Bi and Po, the cohesive energy is too high.", "A label such as Cl1 counts that element's sites, in the structure's order.", "The formation energy is relative to bcc K, hcp Tl, grey Sn and Cl₂ molecules.", "Our list of phases has no other structure of this formula, so none was compared.", "Without spin–orbit coupling, the gap in r²SCAN+rVV10 of a halide of Tl or Pb is typically about 10% too narrow.", "With spin–orbit coupling a gap in r²SCAN+rVV10 is usually too narrow, so it needn't be nearer the real one than the gap without."], "caution": "Some of these results are doubtful; see the notes after them.", "structure": {"cell": {"a": 15.869, "b": 10.157, "c": 8.363, "beta": 120.32}, "sites": [["K", "4e", 0, 0.173, 0.25], ["Tl", "4e", 0, 0.663, 0.25], ["Sn", "8f", 0.2439, 0.031, 1.1603], ["Cl", "8f", 0.1091, 0.0734, 0.708], ["Cl", "8f", 0.1654, 0.254, 0.1614], ["Cl", "8f", 0.112, 0.411, 0.5124]], "relaxed_in": "r²SCAN+rVV10", "before_relaxation": {"source": "a calculated one from the Alexandria database", "space_group": "C2/c", "cell": {"a": 14.808, "b": 12.915, "c": 8.177, "beta": 98.23}, "sites": [["K", "4e", 0, 0.1027, 0.25], ["Tl", "4e", 0, 0.7397, 0.25], ["Sn", "8f", 0.2449, 0.0772, 0.9965], ["Cl", "8f", 0.126, 0.06, 0.603], ["Cl", "8f", 0.1408, 0.232, 0.0877], ["Cl", "8f", 0.1496, 0.4262, 0.7206]]}}, "values": {"formation_energy_eV_per_atom": -1.422, "energy_above_hull_meV_per_atom": 33, "cohesive_energy_eV_per_atom": 3.23, "band_gap_eV": 3.29, "gap_is_direct": false, "least_direct_gap_eV": 3.32, "density_g_per_cm3": 3.96, "volume_Å3_per_atom": 29.09, "magnetic_order": "none", "formation_energy_with_spin_orbit_eV_per_atom": -1.398, "band_gap_with_spin_orbit_eV": 3.15, "least_direct_gap_with_spin_orbit_eV": 3.19, "dimensions_of_bonding": 3, "is_polar": false, "nearest_neighbours_Å": {"Sn–Cl": 2.59, "K–Cl": 3.14, "Tl–Cl": 3.21}, "neighbours": {"K": "8 Cl at 3.14 to 3.46 Å", "Tl": "8 Cl at 3.21 to 3.35 Å", "Sn": "5 Cl (3 at 2.59 to 2.60 and 2 at 3.17 to 3.30 Å) [distorted SnCl₃ trigonal pyramid; 1 more Cl at 3.48 Å]", "Cl1": "2 Sn at 2.59 and 3.30 Å, 2 K at 3.16 and 3.46 Å and 1 Tl at 3.30 Å", "Cl2": "2 Sn at 2.59 and 3.17 Å, 1 K at 3.17 Å and 1 Tl at 3.21 Å", "Cl3": "1 Sn at 2.60 Å, 1 K at 3.14 Å and 2 Tl at 3.25 and 3.35 Å"}, "shortest_distances_of_other_pairs_Å": {"Tl–Sn": 3.97}, "lowest_mixture_of_other_formulas": [{"formula": "KSn2Cl5", "space_group": "I4/mcm", "share_of_atoms": 0.622, "formation_energy_eV_per_atom": -1.514, "structure_is_from": "the Materials Project"}, {"formula": "Tl3SnCl5", "space_group": "P4_1", "share_of_atoms": 0.3, "formation_energy_eV_per_atom": -1.229, "structure_is_by_analogy": true}, {"formula": "K2SnCl4", "space_group": "Cc", "share_of_atoms": 0.078, "formation_energy_eV_per_atom": -1.847, "structure_is_by_analogy": true}], "energy_above_that_mixture_meV_per_atom": 33}, "notes_on_the_results": {"notes": ["The crystal's relaxation moved far from the starting structure.", "Through its 8 Cl, Tl shares edges with 2 Tl and 4 Sn, and corners with 4 Sn. Through its 5 Cl, Sn shares edges with 2 Tl, and corners with 2 Tl and 4 Sn (Sn–Cl–Sn 91 to 132°). That count leaves out K.", "Started from a learned potential's guess instead, DFT relaxes the crystal into another form, which isn't clearly lower.", "No moments survive from a start with parallel spins.", "The band gap is indirect, from a point near k = (1, 0, −0.12) to a point near k = (0.3, 0.02, −0.09). The least direct gap lies at a point near k = (0.3, 0.02, −0.09). Here k is in the reciprocal axes of the conventional cell."], "on_the_method": {"known_error": "On compounds with a large volume per atom in our tests, it missed measured formation enthalpies by 0.06 eV per atom and volumes by 1.7% on average. Its competing phases and elements may have used any of our builds. Put on one zero, their energies agreed within 0.13 meV per atom in nine of ten, but about one magnetic run in fifty ended in another state."}}, "run_times": {"relaxation_and_ground_state": ["The learned potential PET-MAD, first guess at the structure, which DFT may not use (20 atoms): 14 s on 4 vCPUs (Intel Xeon).", "Our DFT code, r²SCAN+rVV10 single point, 2 runs (20 atoms, spin-polarised): 15 s (12 k-points) and 19 s (18 k-points) on 16 vCPUs (Intel Xeon).", "Our DFT code, r²SCAN+rVV10 single point (20 atoms, 12 k-points): 14 s on 4 vCPUs (Intel Xeon).", "Our DFT code, r²SCAN+rVV10 relaxation, 7 runs (20 atoms): from 12 s (18 k-points, 2 steps) to 37 s (18 k-points, 16 steps) on 16 vCPUs (Intel Xeon), summing to 2.6 min.", "Our DFT code, r²SCAN+rVV10 single point with band energies, 3 runs (20 atoms, 24 k-points): from 23 s (bands at 49 k-points) to 27 s (bands at 69 k-points) on 16 vCPUs (Intel Xeon), summing to 74 s.", "Our DFT code, r²SCAN+rVV10+SOC single point with band energies, 2 runs (20 atoms, 12 k-points): 20 s (with a search for the band edges over many further k-points) and 23 s (bands at 13 k-points) on 16 vCPUs (Intel Xeon).", "Together these used 84 vCPU-minutes."]}}